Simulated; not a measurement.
{"formula": "CuTi3S6", "space_group": "R-3", "property": "plasma frequency and Fermi velocity", "method": {"name": "r²SCAN", "program": "The DFT code and BoltzTraP2 26.3.1", "known_error": "In our tests on 28 metals, its plasma frequencies missed the measured ones by 13% in the median and were mostly too high, most of all in the magnets Fe and FeSn, at 1.7 and 2.6 times the measured."}, "notes": ["BoltzTraP2 interpolated the bands from 226 irreducible k-points. The sums over the Fermi surface are at 300 K, without spin–orbit coupling. The plasma frequency is Drude's, unscreened. All electrons are taken to have one mean free path λ, which isn't calculated. Correlations that make electrons heavier are left out."], "caution": "The crystal's structure or ground state is in some doubt; see the notes after the results.", "structure": {"cell": {"a": 5.912, "c": 17.526}, "sites": [["Cu", "3a", 0, 0, 0], ["Ti", "3b", 0, 0, 0.5], ["Ti", "6c", 0, 0, 0.1698], ["S", "18f", 0.0022, 0.3336, 0.5818]], "relaxed_in": "r²SCAN", "starting_structure": "a calculated one from the Alexandria database"}, "values": {"plasma_frequency_eV": 2.35, "rms_fermi_velocity_1e5_m_per_s": 3.14, "resistivity_times_mean_free_path_1e-16_ohm_m2": 29.5, "lowest_plasma_frequency_eV": 1.41, "highest_plasma_frequency_eV": 2.7, "resistivity_times_mean_free_path_along_best_axis_1e-16_ohm_m2": 22.6, "resistivity_times_mean_free_path_along_worst_axis_1e-16_ohm_m2": 75.4}, "ground_state": {"method": "r²SCAN", "program": "dft", "energy_above_hull_meV_per_atom": 32, "magnetic_order": "none"}, "notes_on_the_results": {"notes": ["The plasma frequency is 2.70 eV in the ab plane and 1.41 along c, with a root mean square of 2.35. On their own k-mesh, these sums have 0.38 states per eV and atom at the Fermi level.", "The resistivity times λ is 22.6 × 10⁻¹⁶ Ω m² in the ab plane and 75.4 along c, with a harmonic mean of 29.5.", "The remaining notes are on the crystal's structure and ground state.", "Another structure of this formula, one from the Materials Project in space group P3m1, lies 30 meV per atom below the crystal."]}, "run_times": {"this_property": ["r²SCAN single point with band energies, 3 runs (10 atoms, 320 k-points): from 7 s (bands at 78 k-points) to 19 s (bands at 320 k-points) on 16 vCPUs (AMD EPYC), summing to 43 s.", "BoltzTraP2, band interpolation and Boltzmann transport, 2 runs (10 atoms, 5 bands): 3 s (78 irreducible k-points) and 3 s (226 irreducible k-points) on 4 vCPUs (AMD EPYC).", "Together these used 12 vCPU-minutes."]}}